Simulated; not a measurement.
{"formula": "LiPuOSe", "space_group": "P4/nmm", "property": "band gap", "method": {"name": "HSE06, without phonons or spin–orbit coupling", "program": "dft", "known_error": "We have no test on such magnets, and in our tests on four magnetic dioxides of actinides HSE06 missed the measured gap by 0.3 eV on average."}, "notes": ["Spin–orbit coupling, which is left out, splits a partly filled f shell, and may change this gap markedly.", "The remaining notes are on the crystal's structure and ground state.", "A partly filled 5f shell has several states in r²SCAN, and a calculation can end in one that is up to 0.1 eV per atom above the lowest, with another gap and another ranking of the magnetic orders.", "r²SCAN puts the filled 5f levels of plutonium too high and the empty ones too low, so the real gap may be much wider than r²SCAN's.", "r²SCAN can choose the wrong magnetic order, or give one to a crystal that really has none."], "caution": "The crystal's structure or ground state is in some doubt; see the notes after the results.", "values": {"band_gap_eV": 2.22, "gap_type": null, "least_direct_gap_eV": null, "band_gap_with_spin_orbit_eV": null}, "structure": {"origin_choice": 2, "cell": {"a": 3.985, "c": 8.991}, "sites": [["Li", "2a", 0.75, 0.25, 0], ["Pu", "2c", 0.25, 0.25, 0.3654], ["O", "2b", 0.75, 0.25, 0.5], ["Se", "2c", 0.25, 0.25, 0.8248]], "relaxed_in": "r²SCAN", "starting_structure": "a calculated one from the Alexandria database"}, "ground_state": {"method": "r²SCAN", "program": "dft", "energy_above_hull_meV_per_atom": 2, "band_gap_eV": 0.13, "band_gap_with_spin_orbit_eV": 0.13, "magnetic_order": "ferromagnetic", "kind_of_order_is_decided_in_this_method": false}, "notes_on_the_results": {"notes": ["Whether the gap is direct is left open, since the calculated cell, of 32 atoms, is nearly 4 copies of a smaller one, whose bands it folds together.", "HSE06 with spin–orbit coupling isn't set up here for magnets. The change that the coupling makes in r²SCAN would leave a gap of 2.23 eV, but what it does to this partly filled shell there needn't hold in HSE06.", "The remaining notes are on the crystal's structure and ground state.", "The ground state's moments on plutonium are the spins alone, without the orbital moments that spin–orbit coupling brings. The real moments on plutonium, and their order, may be quite different, or they may vanish.", "The magnetic order is undecided, since an order that lay near or below parallel spins in rougher runs has no final run on this structure.", "The ground state's band edges weren't searched for again with spin–orbit coupling, so its gap with that may be too wide."]}, "run_times": {"this_property": ["HSE06 single point with band energies, 2 runs (32 atoms, 18 k-points, bands at 11 k-points, spin-polarised): 28 to 50 min each on 32 vCPUs (Intel Xeon).", "PBEsol+U single point, 3 runs (32 atoms, 4 k-points, spin-polarised): 52 s to 5.6 min each on 4 vCPUs (Intel Xeon), summing to 7.8 min.", "PBEsol+U search for the lowest filling of the orbitals (32 atoms, 4 k-points, spin-polarised, light settings): 17 min on 4 vCPUs (Intel Xeon).", "Together these used 43 vCPU-hours."]}}